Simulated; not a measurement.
{"molecule": "GeH3(NCO)", "what": "The cross section and rate for the ionisation of (isocyanato)germane by electrons, with its polarisability, in the gas", "formula": "CH3GeNO", "ligands": {"NCO": "isocyanato"}, "about": "Each species is calculated as one molecule in vacuum, in its lowest form found. Molecules are chosen to fill series, and some have never been made.", "series": ["The ions of MH3(NCO), in the gas", "The ions of Ge(NCO)X3, in the gas", "The ions of GeH3X, in the gas", "The ions of GeH₄₋ₙ(NCO)ₙ, in the gas"], "method": {"structure": "The lowest form found of the neutral, a singlet, from starts that the learned potential OrbMol-v2 proposed. It was relaxed in ωB97X-D3(BJ), in PySCF.", "cross_section": "The binary-encounter-Bethe (BEB) model of Kim and Rudd (Phys. Rev. A 50, 3954), a formula with no fitted constant, on the binding and kinetic energies of Hartree–Fock orbitals from PySCF 2.15.1. Those are in def2-TZVP. The level with the largest share (98%) of the orbital that ωB97X-D3(BJ)'s ion lacks is moved to ωB97M-V's vertical ionisation energy, as is any that lies above that, and the others keep Hartree–Fock's energies, which are often too deep. The rates depend strongly on those levels, so they're rougher than the peak. It's the total over all the ions that a collision gives, but leaves out excitation followed by autoionisation. Orbitals of like energies are listed together. Atoms beyond Ne have that basis uncontracted, and SBKJC core potentials, after Huo and Kim (Chem. Phys. Lett. 319, 576). Ionisation from those cores is left out.", "on_G₀W₀'s_levels": "The same sum, on ωB97X-D3(BJ)'s orbitals in that basis, with their binding energies from PySCF's G₀W₀ (density-fitted, by analytic continuation), and with no level moved. Each estimates a band of the photoelectron spectrum, without spin–orbit coupling, though beyond about 20 eV a real band often breaks up into satellites. Levels that DFT puts deeper than 40 eV only keep DFT's energies, and are marked so. A level's make-up is Löwdin's, in the free atoms' orbitals.", "dipole_and_polarisability": "ωB97M-V without its VV10 term, in PySCF, with all electrons in x2c-TZVPPall and diffuse functions. The polarisability is the electronic part alone, from the dipole in small static fields."}, "checks_against_measurements": ["On 13 measured peak cross sections of main-group molecules (etchants, CO2 and halides of Si, Ga, Ge and Sn), BEB on Hartree–Fock's levels is off by a mean of 1.54 Å² (20.6%), and it misses the limits that were set beforehand (20% in values, 50% in their differences, and 85% of those with the right sign). Its mean signed error is -9.8%, and its largest is 3.71 Å². Its differences between related molecules are 38% off, and 10 of the 11 that are clearly not zero have the right sign. On those 13, BEB on G₀W₀'s levels is off by 22.7%, and misses the limits too. On 7 more (alcohols, oxides of nitrogen and C2H2), which are too few to judge, the two are off by 12.5% and 20.6%, or 16.1% and 19.5% with a rough value for SiMe4.", "The rates, and the cross sections away from the peak, aren't checked.", "On 240 measured photoelectron bands up to 20 eV, of 50 small closed-shell molecules with no metal (matched in order), G₀W₀ is off by a mean of 0.24 eV (1.6%) and at most 1.0 eV, which passes the limit of 3% that was set beforehand. On 58 measured first bands of closed shells, many with heavy atoms, G₀W₀ is off by a mean of 0.15 eV (1.3%) and at most 0.5 eV, which passes the limit of 3% that was set beforehand. Radicals' aren't checked.", "On 16 measured polarisabilities (of hydrides, halides, three metallocenes and OsO4), ωB97M-V is off by a mean of 0.31 Å³ (3.6%), which passes the limit of 6% that was set beforehand, as do its trends. It had no case like this one, so this counts as unchecked."], "vertical_ionisation_energy_eV": {"ωB97M-V": 10.75, "PBE0-D3(BJ)": 10.6, "r²SCAN-D4": 10.44, "B2GP-PLYP-D3(BJ)": 10.9, "CCSD(T)": 10.84}, "Hartree–Fock_orbitals_[binding_eV,kinetic_eV,electrons]": [[11.7, 44.5, 2, "moved to the ionisation energy"], [12.0, 44.0, 2], [13.9, 20.7, 4], [17.2, 34.0, 2], [17.4, 45.7, 4], [19.7, 66.7, 2], [22.4, 27.7, 2], [33.8, 58.5, 2], [39.6, 74.9, 2], [310.0, 435.9, 2], [423.8, 601.8, 2], [560.5, 794.4, 2]], "BEB_cross_section_Å²": {"12 eV": 0.114, "15 eV": 0.761, "20 eV": 2.38, "30 eV": 5.13, "50 eV": 7.48, "70 eV": 8.09, "100 eV": 8.01, "200 eV": 6.5, "500 eV": 3.88, "1000 eV": 2.37}, "its_peak": {"eV": 80, "Å²": 8.14}, "BEB_rate_coefficient_for_Maxwellian_electrons_m³_per_s": {"kT = 2 eV": {"value": 1.1e-16, "with_the_methods'_highest_and_lowest_ionisation_energies": [1e-16, 1.2e-16]}, "kT = 3 eV": {"value": 1.1e-15, "with_the_methods'_highest_and_lowest_ionisation_energies": [1.1e-15, 1.2e-15]}, "kT = 5 eV": {"value": 8.4e-15, "with_the_methods'_highest_and_lowest_ionisation_energies": [8.3e-15, 8.8e-15]}, "kT = 10 eV": {"value": 5e-14, "with_the_methods'_highest_and_lowest_ionisation_energies": [4.9e-14, 5.1e-14]}}, "on_G₀W₀'s_levels": {"G₀W₀_levels_[binding_eV,kinetic_eV,electrons,make-up]": [[11.1, 48.9, 4, "50% N 2p, 32% O 2p"], [13.4, 19.9, 4, "46% H 1s, 36% Ge 4p"], [15.7, 42.2, 2, "32% N 2p"], [15.9, 43.3, 4, "36% O 2p, 34% C 2p"], [17.4, 67.2, 2, "59% O 2p, 21% O 2s"], [20.4, 23.4, 2, "39% Ge 4s, 30% N 2p"], [28.8, 59.8, 2, "45% N 2s, 26% C 2p"], [33.7, 76.1, 2, "55% O 2s"], [283.2, 435.2, 2, "99% C 1s", "DFT's"], [392.5, 601.3, 2, "100% N 1s", "DFT's"], [523.9, 793.7, 2, "100% O 1s", "DFT's"]], "BEB_cross_section_Å²": {"12 eV": 0.133, "15 eV": 0.884, "20 eV": 2.83, "30 eV": 5.83, "50 eV": 8.33, "70 eV": 8.93, "100 eV": 8.79, "200 eV": 7.08, "500 eV": 4.21, "1000 eV": 2.56}, "its_peak": {"eV": 78, "Å²": 8.97}, "BEB_rate_coefficient_for_Maxwellian_electrons_m³_per_s": {"kT = 2 eV": 1.3e-16, "kT = 3 eV": 1.3e-15, "kT = 5 eV": 9.8e-15, "kT = 10 eV": 5.7e-14}, "agreement": "Its first level, at 11.04 eV, is 3% above ωB97M-V's vertical ionisation energy. Its peak is 10% above that on Hartree–Fock's levels, and its rate at kT = 3 eV is 16% above theirs."}, "in_ωB97M-V": {"dipole_moment_D": 3.01, "mean_polarisability_Å³": 7.74}, "atoms_in_ωB97X-D3(BJ)_Å": "Ge 0.000 0.000 0.000; H -0.722 1.192 -0.633; H 0.305 0.245 1.477; H 1.262 -0.372 -0.777; O -3.289 -2.138 -0.717; C -2.223 -1.770 -0.411; N -1.114 -1.460 -0.076", "run_times": ["ωB97X-D3(BJ) relaxations of a neutral species, with its vibrations, and its single points in four functionals and with spin–orbit coupling, and its ions at that structure, its Hartree–Fock orbitals and its dipole in small fields, in PySCF (7 atoms): 227 s on 4 vCPUs (AMD EPYC).", "ωB97X-D3(BJ) single points of a neutral and its cation, with the neutral's Hartree–Fock orbitals and G0W0 levels, in PySCF (7 atoms): 36 s on 4 vCPUs (Intel Xeon)."]}